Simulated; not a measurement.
{"formula": "C36H34O2", "space_group": "P-1", "property": "orbital make-up of the electronic states", "method": {"name": "r²SCAN+rVV10, with Löwdin's projections of the states", "program": "our DFT code", "known_error": "In our tests on 61 crystals, our DFT code and VASP agreed within 0.05 eV on a centre and 1 point on a share nine times in ten, but another choice of orbitals often changes a share by 10 to 60% of itself, and typically moves a centre by 0.1 eV, or by 0.3 for an early metal's d and 0.7 for a metal's p."}, "notes": ["Our DFT code projects the states on free atoms' orbitals, made orthogonal by Löwdin's method, and our own script averages over energy, so counts and shares are approximate.", "A shell's centre is the mean energy of the middle 80% of its filled states, over all its element's atoms, and its marks are the means around their 10% and 90% points. Its count includes its share of the bonds, so a formally empty shell has one too.", "Energies are from the valence-band top, and states are counted down to −12 eV. A shell may have gaps between its marks, so its centre is a mean and needn't be a level. Weight in a distant band can pull a mark far out, and the centre too.", "The shares of the highest filled and the lowest empty state are means over any states that are degenerate with them. Those within 0.3 eV can differ, since a flatter band nearby can outweigh that state.", "The rest of the states lies in shells that aren't named, such as most elements' outer s, or in no orbital, as between the atoms."], "caution": "Some of these results are doubtful; see the notes after them.", "structure": {"cell": {"a": 4.963, "b": 8.975, "c": 15.194, "alpha": 72.95, "beta": 82.32, "gamma": 77.32}, "sites": [["C", "2i", -0.0474, 0.1327, 0.2028], ["C", "2i", 0.0285, 0.6555, 0.9447], ["C", "2i", 0.0735, 0.0264, 0.7404], ["C", "2i", 0.0539, 0.8165, 0.8893], ["C", "2i", 0.052, 0.7586, 0.3957], ["C", "2i", 0.0976, 0.3347, 0.6305], ["C", "2i", 0.0611, 0.9125, 0.3419], ["C", "2i", 0.2262, 0.1191, 0.7656], ["C", "2i", 0.1878, 0.3651, 0.9852], ["C", "2i", 0.2374, 0.272, 0.7103], ["C", "2i", 0.2187, 0.5216, 0.9297], ["C", "2i", 0.3302, 0.7803, 0.5069], ["C", "2i", 0.3869, 0.2329, 0.9699], ["C", "2i", 0.3609, 0.5942, 0.1479], ["C", "2i", 0.3615, 0.2421, 0.3708], ["C", "2i", 0.3958, 0.7481, 0.0953], ["C", "2i", 0.4524, 0.536, 0.8646], ["C", "2i", 0.4657, 0.6724, 0.5922], ["H", "2i", -0.0101, 0.2137, 0.239], ["H", "2i", 0.1076, 0.4528, 0.5863], ["H", "2i", 0.0717, 0.9001, 0.9267], ["H", "2i", 0.1791, 0.9851, 0.3607], ["H", "2i", 0.1873, 0.8836, 0.5221], ["H", "2i", 0.1824, 0.5807, 0.1971], ["H", "2i", 0.2144, 0.1903, 0.4251], ["H", "2i", 0.3409, 0.0706, 0.8268], ["H", "2i", 0.2457, 0.8501, 0.1063], ["H", "2i", 0.3595, 0.3424, 0.7296], ["H", "2i", 0.3062, 0.6299, 0.645], ["H", "2i", 0.2427, 0.3244, 0.3148], ["H", "2i", 0.3665, 0.1152, 0.0127], ["H", "2i", 0.4869, 0.8238, 0.4531], ["H", "2i", 0.4052, 0.4318, 0.4256], ["H", "2i", 0.4841, 0.6538, 0.826], ["H", "2i", 0.4915, 0.1469, 0.3444], ["O", "2i", 0.1814, 0.6893, 0.475]], "relaxed_in": "r²SCAN+rVV10", "starting_structure": "a measured one from the Crystallography Open Database"}, "values": {"filled_shells": {"C 2p": {"electrons_per_atom": 2.8, "centre_eV": -5.36, "lower_mark_eV": -9.7, "upper_mark_eV": -1.8}, "H 1s": {"electrons_per_atom": 0.7, "centre_eV": -6.1, "lower_mark_eV": -10.2, "upper_mark_eV": -3.5}, "O 2p": {"electrons_per_atom": 4.2, "centre_eV": -5.26, "lower_mark_eV": -9.2, "upper_mark_eV": -1.7}}, "shares_within_0.3_eV_of_the_valence_band_top_percent": {"C 2p": 97, "H 1s": 2, "the rest": 1}, "shares_within_0.3_eV_of_the_conduction_band_bottom_percent": {"C 2p": 95, "H 1s": 2, "the rest": 3}, "shares_of_the_highest_filled_state_percent": {"C 2p": 97, "H 1s": 1, "the rest": 1}, "shares_of_the_lowest_empty_state_percent": {"C 2p": 92, "H 1s": 3, "the rest": 4}}, "ground_state": {"method": "r²SCAN+rVV10", "program": "our DFT code", "energy_above_hull_meV_per_atom": 159, "magnetic_order": "none"}, "notes_on_the_results": {"notes": ["What a shell has below the lowest energy that is counted, as in the 2s bands of N, O and F, is left out, so its count can be short. That limit may run through a band here, so the marks and centres of H 1s may depend on it.", "The remaining notes are on the crystal's structure and ground state.", "Its volume ends 7% smaller and its cell's a ends 9% shorter than in the measured structure from which it began. The calculation leaves out thermal and zero-point expansion.", "In our tests on crystals of molecules, so narrow a gap in r²SCAN+rVV10 was typically 25 to 40% narrower than HSE06's, which may itself be too narrow."]}, "run_times": {"this_property": ["Our DFT code, r²SCAN+rVV10 single point with density of states (72 atoms, 45 k-points, 336-point k-mesh for the density of states): 2.2 min on 16 vCPUs (AMD EPYC)."]}}